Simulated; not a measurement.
{"formula": "NbI4", "space_group": "Cmc2_1", "property": "electric field gradients and quadrupole couplings", "method": {"name": "r²SCAN+rVV10", "program": "dft", "known_error": "In our tests on 74 crystals, 83 quadrupole couplings of various elements lay typically 10% from the measured ones, and within 25% four times in five, though small ones can be far off."}, "notes": ["The gradients are for atoms at rest. Vzz is the tensor's principal value of largest size. A coupling is the size of eQVzz/h, for the isotope's tabulated quadrupole moment Q (Stone, IAEA, INDC(NDS)-0833, 2021). A site's number counts its element's sites in the structure's order.", "Spin–orbit coupling is left out, which can move the gradients at and beside I. In our tests it moved some heavy elements' by next to nothing, and Bi's in Bi₂Se₃ by over half.", "The remaining notes are on the crystal's structure and ground state.", "The ground state's band edges weren't searched for again with spin–orbit coupling, so its gap with that may be too wide. The ground state's two gaps alone don't show whether spin–orbit coupling has inverted the bands.", "With spin–orbit coupling a gap in r²SCAN+rVV10 is usually too narrow, unless the bands are inverted, so it needn't be nearer the real one than the gap without."], "caution": "The crystal's structure or ground state is in some doubt; see the notes after the results.", "structure": {"cell": {"a": 7.734, "b": 13.283, "c": 14.058}, "sites": [["Nb", "8b", 0.2122, 0.1252, 0], ["I", "4a", 0, 0.0128, 0.4122], ["I", "4a", 0, 0.2629, 0.0883], ["I", "4a", 0, 0.2562, 0.5763], ["I", "4a", 0, 0.4931, 0.4232], ["I", "8b", 0.2438, 0.2389, 0.8407], ["I", "8b", 0.2457, 0.0113, 0.1591]], "relaxed_in": "r²SCAN+rVV10", "starting_structure": "a calculated one from the Materials Project"}, "values": {"sites": {"Nb": {"Vzz_1e21_V_per_m2": 2.08, "asymmetry": 0.53, "isotope": "93Nb", "quadrupole_coupling_size_MHz": 16.1, "highest_NQR_line_MHz": 2.62}, "I1": {"Vzz_1e21_V_per_m2": -23.5, "asymmetry": 0.18, "Vzz_axis": "at 89° to its shortest bond (to Nb)", "isotope": "127I", "quadrupole_coupling_size_MHz": 391, "highest_NQR_line_MHz": 117}, "I2": {"Vzz_1e21_V_per_m2": -23.5, "asymmetry": 0.19, "Vzz_axis": "at 89° to its shortest bond (to Nb)", "isotope": "127I", "quadrupole_coupling_size_MHz": 390, "highest_NQR_line_MHz": 116}, "I3": {"Vzz_1e21_V_per_m2": -36.8, "asymmetry": 0.5, "Vzz_axis": "at 89° to its shortest bond (to Nb)", "isotope": "127I", "quadrupole_coupling_size_MHz": 612, "highest_NQR_line_MHz": 176}, "I4": {"Vzz_1e21_V_per_m2": -36.9, "asymmetry": 0.5, "Vzz_axis": "at 89° to its shortest bond (to Nb)", "isotope": "127I", "quadrupole_coupling_size_MHz": 613, "highest_NQR_line_MHz": 176}, "I5": {"Vzz_1e21_V_per_m2": 20.2, "asymmetry": 0.29, "Vzz_axis": "towards a neighbouring Nb", "isotope": "127I", "quadrupole_coupling_size_MHz": 336, "highest_NQR_line_MHz": 99.0}, "I6": {"Vzz_1e21_V_per_m2": 20.4, "asymmetry": 0.3, "Vzz_axis": "towards a neighbouring Nb", "isotope": "127I", "quadrupole_coupling_size_MHz": 340, "highest_NQR_line_MHz": 100}}}, "ground_state": {"method": "r²SCAN+rVV10", "program": "dft", "energy_above_hull_meV_per_atom": 0, "magnetic_order": "none"}, "notes_on_the_results": {"notes": ["By Löwdin's projections, I1's p orbital along the axis of Vzz holds 1.76 electrons, and the two across it 1.61 each on average; I3's p orbital along the axis of Vzz holds 1.87 electrons, and the two across it 1.66 each on average; I4's p orbital along the axis of Vzz holds 1.87 electrons, and the two across it 1.66 each on average. These counts move charge from anions to cations, so they compare only between sites with like neighbours, and to about 0.03 electron. In our tests such counts followed large changes of a gradient, but not always those of about 10%.", "The remaining notes are on the crystal's structure and ground state.", "At its size, the gap in r²SCAN+rVV10 is typically 20 to 40% too narrow, by our tests, and can be under half the real one."]}, "run_times": {"this_property": ["r²SCAN+rVV10 single point with electric field gradients (20 atoms, 75 k-points): 28 s on 16 vCPUs (AMD EPYC).", "r²SCAN+rVV10 single point (20 atoms, 75 k-points): 52 s on 16 vCPUs (AMD EPYC).", "Together these used 21 vCPU-minutes."]}}